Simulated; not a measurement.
{"material": "amorphous As₂₂In₁₈Se₆₀", "nominal_atomic_percent": {"As": 22.0, "In": 18.0, "Se": 60.0}, "how_its_cells_were_made": "A learned potential (a NEP) cooled 6 melts of about 100 atoms (starting temperature 1200 K) at 0.7 to 2.1 K/ps, under 0.3 GPa, and another, PET-MAD, annealed them. VASP, in r²SCAN+rVV10 without spin, then relaxed each glass's atoms and volume at 0 K. The melts were cooled under a load, which was chosen to bring six trial glasses near their measured densities. So fast a quench leaves more disorder than a real glass has, and the composition may really crystallise or unmix.", "cell": "Number 3 of 5. One cell's values scatter about the glass's.", "atoms_in_the_cell": {"As": 22, "In": 18, "Se": 60}, "structure": {"method": "A learned potential's quench, last relaxed in r²SCAN+rVV10 by our DFT code.", "cubic_cell_side_angstrom": 14.206, "positions_angstrom": {"As": [[3.33, 8.91, 2.68], [10.61, 10.53, 13.78], [1.47, 6.22, 3.72], [10.09, 2.38, 12.89], [7.59, 8.97, 7.6], [8.36, 11.87, 1.8], [12.21, 8.62, 11.78], [13.5, 5.13, 3.45], [9.79, 0.53, 5.43], [1.41, 14.06, 10.38], [6.17, 4.97, 6.53], [13.26, 4.16, 7.51], [4.18, 10.81, 1.26], [2.35, 8.38, 11.76], [4.71, 7.47, 0.4], [13.09, 1.3, 5.22], [6.55, 14.2, 12.01], [2.5, 5.82, 11.72], [10.65, 7.42, 3.7], [2.07, 0.78, 6.78], [6.81, 3.77, 2.09], [13.04, 7.58, 8.68]], "In": [[5.25, 7.51, 9.91], [4.59, 8.91, 5.87], [4.44, 2.27, 4.44], [5.82, 0.24, 1.43], [13.2, 12.73, 12.63], [9.93, 10.8, 5.05], [11.78, 5.11, 10.94], [2.84, 12.5, 3.88], [13.5, 2.46, 0.07], [3.63, 3.32, 0.59], [13.41, 8.07, 5.78], [8.81, 12.88, 8.95], [11.75, 1.23, 9.03], [2.13, 14.16, 14.1], [5.06, 13.4, 8.96], [7.22, 2.14, 8.87], [10.81, 5.2, 0.8], [8.24, 8.29, 1.19]], "Se": [[10.56, 11.55, 10.46], [9.69, 5.31, 3.17], [10.87, 7.25, 9.59], [1.32, 6.55, 6.07], [7.62, 10.47, 14.12], [9.58, 4.74, 12.54], [13.4, 10.51, 6.6], [6.61, 12.13, 10.66], [6.79, 6.38, 0.11], [5.37, 12.07, 2.91], [5.91, 10.7, 7.14], [13.85, 9.3, 10.12], [3.29, 1.1, 2.13], [8.33, 13.99, 0.75], [6.88, 1.76, 3.54], [14.16, 5.48, 9.36], [10.64, 7.81, 0.39], [2.86, 5.92, 14.15], [11.01, 7.07, 6.02], [6.12, 2.74, 14.16], [7.01, 14.19, 7.35], [4.63, 6.7, 7.35], [12.44, 10.96, 4.48], [2.52, 12.83, 8.56], [1.97, 11.83, 1.46], [10.8, 11.58, 1.69], [0.28, 2.39, 3.56], [4.04, 13.99, 5.63], [4.79, 13.34, 13.4], [11.06, 3.77, 8.43], [13.11, 10.23, 13.61], [0.46, 13.64, 5.58], [4.63, 4.55, 2.87], [5.19, 1.44, 10.53], [4.61, 5.21, 10.9], [12.34, 2.5, 11.85], [9.27, 1.06, 10.22], [13.68, 14.12, 0.67], [1.89, 2.98, 5.22], [9.51, 10.42, 7.64], [7.54, 4.67, 8.48], [4.61, 8.76, 12.58], [13.32, 13.25, 9.97], [13.83, 7.67, 3.07], [8.51, 12.93, 4.54], [3.12, 9.03, 9.62], [11.52, 0.45, 3.69], [0.03, 2.18, 8.47], [13.33, 6.65, 12.52], [11.06, 13.62, 7.17], [1.83, 2.42, 13.07], [8.58, 8.74, 3.89], [2.39, 9.99, 4.73], [7.56, 8.66, 9.96], [5.41, 8.18, 3.55], [4.7, 3.13, 6.96], [10.78, 2.49, 0.99], [13.6, 4.97, 1.02], [10.47, 12.78, 12.47], [1.69, 12.38, 12.08]]}}, "density": {"method": "The volume that VASP's r²SCAN+rVV10 gave after the learned potential's quench.", "known_error": "It was about 4% under the measured density in 32 chalcogenide glasses and films.", "g_per_cm3": 4.9}, "thermal_conductivity": {"method": "Calculated by the harmonic theory of Allen and Feldman, in r²SCAN+rVV10 without spin, by our plane-wave PAW DFT code. That relaxed the cell's atoms again at its volume, to 0.003 eV/Å, and found its force constants by perturbation theory, at 300 eV and Γ. They were interpolated to 4×4×4 wavevectors, with the long-ranged forces of the Born charges. A mode's diffusivity sums its couplings to the others by the heat flux, and we gave that sum's delta function a Gaussian's standard deviation of 0.4 meV, which is four spacings of the lower half of the modes. The modes have Bose–Einstein statistics, and the structure is frozen at every temperature. Anharmonicity, the long free paths of sound waves, any electrons' heat and a film's interfaces are left out.", "known_error": "It usually reads low, and it failed its check on changes. For about 35 chalcogenide glasses and films at room temperature, it gave a median of about 0.75 of the measured value, and 0.6 to 1.15 for eight in ten. Most bulk selenides read about 0.7, as did Ge₂Sb₂Te₅, the best-measured film, while one laboratory's films and two Te-rich glasses mostly read high. It followed the changes among bulk Ge–Ga–Se glasses, but among like tellurides it did worse than assuming none. Other temperatures are unchecked, and many such glasses soften or crystallise below 600 K.", "at_300_k_w_per_m_k": 0.173, "along_x_y_and_z_at_300_k_w_per_m_k": [0.164, 0.173, 0.182], "by_temperature_w_per_m_k": {"100 K": 0.152, "150 K": 0.164, "200 K": 0.169, "250 K": 0.172, "300 K": 0.173, "400 K": 0.174, "500 K": 0.175, "600 K": 0.176}}, "dielectric_response": {"method": "Perturbation theory in r²SCAN+rVV10 by our DFT code, on one shifted k-point, with the ions' part from the harmonic modes at Γ. One soft mode can dominate that part in a cell.", "known_error": "These weren't checked against measurements, and defect levels in a quenched cell's gap can inflate them. In 99 chalcogenide cells the electronic constant was a median 6% above that of a method in VASP, and the static one 9%.", "electronic_dielectric_constant": 8.28, "static_dielectric_constant": 16.7, "mean_born_charges_e": {"As": 1.87, "In": 3.18, "Se": -1.64}}, "notes_on_the_results": {"remarks": ["1 of the 6 melts showed Bragg peaks at first, and ended amorphous only when cooled again, faster.", "One melt gave no relaxation. The relaxation stalled."]}, "run_times": ["r²SCAN+rVV10 relaxation, perturbation theory with a field and Allen–Feldman sums in our DFT code (100 atoms): 1,029 s on 16 vCPUs (AMD EPYC)."]}